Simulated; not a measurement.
{"material": "Mn₃GaC on BP(001)", "family": "metallic compounds on III–V and II–VI semiconductors", "design": {"semiconductor": "BP", "face": "(001)", "contact": "Mn3GaC"}, "method": "Our DFT code. The contact is strained by up to 7% to fit the semiconductor's face, in up to eight orientations. For each, the learned potential PET-MAD searches where the two crystals end and how their outer atoms lie. Cells are ranked by its interface energy plus its energy for straining 1 nm of the contact. The lowest four, of those within 0.4 J/m² of the lowest, are relaxed in r²SCAN with PAW at 480 eV. Each alternates semiconductor and contact, with no vacuum and two interfaces, which are searched separately. Unless the face is polar, its barrier is the mean of the two. The electrostatic potential in the semiconductor's middle places the bulk's HSE06 band edges against r²SCAN's Fermi level, and the result is the mean over the cells. A cell's k-mesh is shifted to leave out the zone's centre and its other high-symmetry points, so that r²SCAN's narrow gap holds the Fermi level back less. VASP supplied the edges' small steps from the k-mesh to the true extrema, and the valence edge's rise by spin–orbit coupling.", "check_against_measurements": {"summary": "This method failed its comparison with measurements on such contacts. Against 47 published barriers of cleanly laid contacts on III–V crystals, nearly all pure metals and two on an antimony-covered face, it was 0.30 eV off (root mean square), and 0.19 eV too low on average. The difference between two contacts on one crystal was 0.22 eV off, which is worse than the 0.17 eV of predicting none, though the difference between two semiconductors under one metal did beat that. These compounds, the ordered alloys and interface energies are unchecked. So these values are this method's, and aren't known to be a real contact's.", "properties": {}}, "no_result": "1 of its 1 cells gave no result, as their electrons didn't reach self-consistency, their distances or energies were impossible, or their runs were lost.", "run_times": ["structure search with the learned potential PET-MAD (195 atoms): 1,142 s on 16 vCPUs (Intel Xeon)."]}